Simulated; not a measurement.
{"formula": "Ba3Ru2Sn7", "space_group": "Cmmm", "property": "Bader charges", "method": {"name": "r²SCAN, with Bader's analysis of the density", "program": "our DFT code", "known_error": "In our tests on over 100 crystals, our DFT code's and VASP's mean charges of an element differed by 0.01 e in the median, and by about 0.3 e at most, in perchlorates, where our DFT code's match a calculation with all the electrons."}, "notes": ["Sites are numbered by element in the order of the structure's list, and are given only where an element's atoms differ by 0.05 e or more.", "A Bader charge is not an oxidation state: in a salt it's usually smaller, and in an alloy it also counts how the atoms share the space.", "Our own script averages the atoms' charges, and gives any maximum of the density on a bond between two like atoms of a non-metal or metalloid to those atoms.", "Electrons between the atoms, as in an electride, count as an atom's unless the density has a maximum there.", "The values leave out spin–orbit coupling."], "structure": {"cell": {"a": 4.921, "b": 28.212, "c": 4.965}, "sites": [["Ba", "2a", 0, 0, 0], ["Ba", "4j", 0, 0.3156, 0.5], ["Ru", "4i", 0, 0.1235, 0], ["Sn", "2c", 0.5, 0, 0.5], ["Sn", "4i", 0, 0.2168, 0], ["Sn", "4i", 0, 0.4081, 0], ["Sn", "4j", 0, 0.089, 0.5]], "relaxed_in": "r²SCAN", "starting_structure": "a calculated one from the Alexandria database"}, "values": {"mean_charges_e": {"Ba": 1.19, "Ru": -0.89, "Sn": -0.26}, "charges_of_unlike_sites_e": {"Ba1": 1.12, "Ba2": 1.23, "Sn1": -0.51, "Sn2": -0.57, "Sn3": -0.03, "Sn4": -0.05}, "mean_basin_volumes_Å3": {"Ba": 27.0, "Ru": 23.9, "Sn": 30.8}}, "ground_state": {"method": "r²SCAN", "program": "our DFT code", "energy_above_hull_meV_per_atom": 118, "magnetic_order": "none"}, "run_times": {"this_property": ["Our DFT code, r²SCAN single point with Bader charges (12 atoms, 280 k-points): 19 s on 16 vCPUs (AMD EPYC)."]}}